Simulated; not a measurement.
{"formula": "KBeScTe3", "space_group": "Cmcm", "property": "refractive index and optical absorption", "method": {"name": "r²SCAN+rVV10 by independent particles, moved to HSE06's gap, without excitons, local fields, phonons or spin–orbit coupling", "program": "dft", "known_error": "In our tests on 54 crystals with direct gaps over 1.2 eV, it missed the refractive index measured below the gap by 3% on average, while Abbe numbers were about a quarter too high, and absorption near the edge was often only half the measured."}, "notes": ["If p, d or f levels of Te form a band edge, spin–orbit coupling mixes them, which can brighten a weak or forbidden transition, though not one that parity forbids, and can shrink the spread between polarisations.", "The onsets share the error of HSE06's gap. In our tests on 150 semiconductors to which it gave 1 to 4 eV, HSE06 missed the measured gap by 0.3 eV on average, and was up to about 1 eV too narrow in ionic ones.", "The remaining notes are on the crystal's structure and ground state.", "Without spin–orbit coupling, a narrow gap in r²SCAN+rVV10 of a compound of Sb, Te, Hg or Tl can be too wide as well as too narrow.", "With spin–orbit coupling a gap in r²SCAN+rVV10 is usually too narrow, so it needn't be nearer the real one than the gap without."], "caution": "Some of these results are doubtful; see the notes after them.", "structure": {"cell": {"a": 4.128, "b": 15.39, "c": 11.056}, "sites": [["K", "4c", 0, 0.2538, 0.25], ["Be", "4c", 0, 0.5367, 0.25], ["Sc", "4a", 0, 0, 0], ["Te", "4c", 0, 0.9381, 0.25], ["Te", "8f", 0, 0.3749, 0.565]], "relaxed_in": "r²SCAN+rVV10", "starting_structure": "a calculated one from the Open Quantum Materials Database"}, "values": {"refractive_index_at_long_wavelengths": 2.66, "electronic_permittivity": 7.08, "refractive_index_at_589_nm": 3.07, "refractive_index_at_589_nm_by_polarisation": {"along a": 3.26, "along b": 2.75, "along c": 3.22}, "birefringence_at_long_wavelengths": 0.299, "birefringence_at_589_nm": 0.509, "abbe_number": null, "onset_of_direct_absorption_at_1_per_μm_eV": 1.74, "onset_above_band_gap_eV": 0.15, "onset_of_direct_absorption_at_10_per_μm_eV": 2.31, "direct_absorption_at_589_nm_per_μm": 4.5, "efficiency_of_an_ideal_solar_cell_0.5_μm_thick_by_direct_absorption_percent": 25.3}, "ground_state": {"method": "r²SCAN+rVV10", "program": "dft", "energy_above_hull_meV_per_atom": 23, "magnetic_order": "none"}, "notes_on_the_results": {"notes": ["Every transition is moved up by 0.48 eV, which makes the least direct gap 1.71 eV, as in HSE06. The band gap in HSE06 is 1.59 eV, and without phonons nothing is absorbed between the two.", "The transition across r²SCAN+rVV10's least direct gap, at Γ, is weak: its Kane energy 2|p|²/m is 0.50 eV, as a mean over polarisations (1.5 along a, 0.00 along b and 0.00 along c). The first transition at that point whose mean Kane energy is 1 eV or more lies 0.60 eV higher.", "Some polarisation reaches 1 per μm at 1.71 eV, and at 2.30 eV all of them do, a spread of 0.59 eV. By axis, it is first reached at 1.71 eV along a, 2.30 eV along b and 2.14 eV along c.", "Up to 9 eV, the mean ε₂, smoothed by 0.1 eV, has peaks of 6.5 at 3.2 eV, 7.4 at 4.2 eV, 10 at 6.0 eV and 10 at 6.7 eV.", "Light of 589 nm lies above the direct gap, so the index there is the real part of a complex one, which we haven't tested and which can change fast with the wavelength. The mean index rises by 0.0964 from 656 to 486 nm, for an Abbe number of 21.6, which doesn't count, since the crystal absorbs at or near those wavelengths.", "Sunlight (AM1.5G) offers 26.0 mA/cm² above the band gap of 1.59 eV, of which a film 500 nm thick on a mirror, with no reflection at its front, absorbs 21.4 by direct transitions. With only the radiative loss of a perfect absorber with that gap, a film's efficiency would be 25.3%.", "Spin–orbit coupling, which is left out, narrows the least direct gap by 0.24 eV, and may move the onsets by as much. The absorption at 589 nm could then be much stronger."]}, "run_times": {"this_property": ["HSE06 single point with band energies (12 atoms, 81 k-points, bands at 5 k-points): 36 s on 16 vCPUs (Intel Xeon).", "r²SCAN+rVV10 single point with independent-particle optics (12 atoms, 81 k-points, 143 bands, k·p interpolation between the k-points): 92 s on 4 vCPUs (Intel Xeon).", "r²SCAN+rVV10 single point with independent-particle optics (12 atoms, 81 k-points, 1 k-point for the optics, 30 empty bands): 40 s on 4 vCPUs (Intel Xeon).", "Together these used 18 vCPU-minutes."]}}